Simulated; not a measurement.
{"material": "amorphous Hf₁O₁.₂₂N₀.₅₂ on monolayer MoS₂", "family": "amorphous insulators on monolayer channels", "design": {"channel": "MoS2", "host": "Hf", "guest": null, "share": 0.3, "nitrogen": 0.3}, "what": "one periodic stack of amorphous Hf₁O₁.₂₂N₀.₅₂ and monolayer MoS₂, with two interfaces", "formula": "Hf41Mo12H8N22O53S24", "method": "A stack is periodic, with one perfect trigonal prismatic sheet of 12 formula units between the two faces of a film of the insulator. The film was melted and quenched alone by the learned potential PET-MAD, with every mass set to 25 u, and four hydrogens on each face, which extra anions balance (two H₂O in an oxide). Restraints kept it within 21 Å, the anions apart, and each hydrogen on an anion near its face. That potential, with D3's dispersion, laid the sheet on the film and set the stack's height. Then r²SCAN+rVV10 relaxed its atoms for up to about eight steps at Γ, and r²SCAN at one other k-point lined up the sheet and the film's middle by the potentials at their atoms. The insulator's edges are medians over 6 cells of the glass alone, which PET-MAD quenched and r²SCAN relaxed. They are from PBE0 with 1/ε∞ of exact exchange, in one snapshot of PET-MAD's zero-point and 300 K vibrations. The sheet is cut from the 2H crystal, as r²SCAN+rVV10 relaxes that. Its edges are the free sheet's in HSE06, each moved as spin–orbit coupling moves r²SCAN's. The code is our DFT code, but for the crystal, the spin–orbit shifts and the glass's ε∞, which are VASP's.", "check_against_measurements": {"summary": "This method failed its check, against 20 barriers for holes by photoemission on MoS₂ and WS₂ of one or more layers. A change of insulator was 1.31 eV off (root mean square), where 0.5 was allowed and predicting no change gives 1.28. The values were 1.0 eV off, and the worst, one each of TiO₂ and ZnO, 2.5 eV. Three changes of channel on silica were 0.95 eV off, against 0.57. Six conduction edges by internal photoemission were from 0.4 eV too low to 1.4 eV too high. These figures are from before hydrogen was tethered to the anions in the melt. The channel's gap, which the barrier for electrons subtracts, is unchecked, as are the density, the permittivity and the bonds.", "properties": {}}, "caveats": ["The barriers rest on the dipoles of the film's faces, which the potential and the assumed amount of hydrogen set, and the standard errors leave that out. The potential feels no long-range field, and nothing keeps a film unpolarised. So a stack's barriers are for the film's middle, between faces whose own can differ by 2 eV. An insulator that is grown on a sheet may meet it quite differently, and its screening of the sheet's gap isn't included.", "A stack has a gap if r²SCAN gives it over 0.3 eV at its one k-point. The others are averaged in, and the mean is unsound if they are the majority.", "By our own rule, a cell is partly crystallised if its cations' strongest Bragg peak is over half a perfect crystal's. Glassy ones have 0.15 to 0.4 of it, and some lie between.", "The hybrid's gaps of these glasses can miss those of real films by about 2 eV either way. Silica's is 9.9 eV against a measured 8.9 (Afanas'ev and Stesmans, 2000).", "The quick quench leaves defects in some films, such as molecules of water, or silicon with under four anions."], "against_photoemission": "This very pair wasn't compared. In the check's HfO₂ on multilayer MoS₂, the barrier for holes is 0.19 eV above the median of 2 series of measurements (whose values span 0.2 eV). Nitrogen moves the valence edge, and this design may miss by another amount.", "this_stack": {"electron_barrier_ev": 2.207, "hole_barrier_ev": 0.013, "r2scan_gap_at_one_k_point_ev": 1.479}, "mean_of_all_stacks": {"electron_barrier_ev": 1.967, "hole_barrier_ev": 0.253, "percent_with_a_gap": 100.0}, "partly_crystallised": false, "strongest_bragg_peak_of_the_cations": 0.193, "closest_pair_across_without_hydrogen": {"atoms": "S–O", "angstrom": 2.98}, "hydrogens_on_no_anion": 0, "oxygens_with_two_or_more_hydrogens": 0, "quench_ps": 13.8, "structure_from_learned_potential": {"lattice_angstrom": [[11.0, 0.0, 0.0], [-5.5, 9.526, 0.0], [0.0, 0.0, 24.493]], "sites_fractional": [["Mo", 0.1689, 0.6647, 0.0624], ["S", 0.8344, 0.33, 0.9992], ["S", 0.8357, 0.3328, 0.126], ["Mo", 0.3328, 0.9963, 0.0634], ["S", 0.001, 0.6647, 0.9991], ["S", 0.0006, 0.6638, 0.124], ["Mo", 0.1677, 0.1634, 0.0638], ["S", 0.8338, 0.8306, 0.9992], ["S", 0.8335, 0.83, 0.1265], ["Mo", 0.3346, 0.4978, 0.0637], ["S", 0.0011, 0.1632, 0.9998], ["S", 0.999, 0.1624, 0.1265], ["Mo", 0.5008, 0.8306, 0.0629], ["S", 0.1685, 0.4971, 0.9996], ["S", 0.1666, 0.4982, 0.1264], ["Mo", 0.5014, 0.332, 0.0637], ["S", 0.1679, 0.998, 0.9998], ["S", 0.1665, 0.9962, 0.1273], ["Mo", 0.6679, 0.664, 0.0629], ["S", 0.3342, 0.3309, 0.0004], ["S", 0.3345, 0.3316, 0.1273], ["Mo", 0.8331, 0.9957, 0.063], ["S", 0.5004, 0.6635, 0.9996], ["S", 0.5021, 0.6647, 0.1265], ["Mo", 0.6686, 0.1635, 0.0633], ["S", 0.3349, 0.8318, 0.9993], ["S", 0.3341, 0.8314, 0.1258], ["Mo", 0.833, 0.4967, 0.0621], ["S", 0.501, 0.1636, 0.001], ["S", 0.501, 0.1643, 0.1266], ["Mo", 0.0004, 0.8317, 0.0627], ["S", 0.6665, 0.4972, 0.9992], ["S", 0.6692, 0.4989, 0.1266], ["Mo", 0.001, 0.3306, 0.0629], ["S", 0.6676, 0.9969, 0.9995], ["S", 0.6674, 0.9963, 0.1268], ["Hf", 0.1847, 0.9179, 0.7495], ["O", 0.6813, 0.6121, 0.5767], ["O", 0.2786, 0.4602, 0.7687], ["Hf", 0.8153, 0.8535, 0.4653], ["Hf", 0.0645, 0.6744, 0.6347], ["N", 0.3184, 0.6685, 0.2448], ["O", 0.432, 0.4321, 0.3776], ["O", 0.8811, 0.6577, 0.6724], ["O", 0.1179, 0.5218, 0.6625], ["O", 0.7182, 0.1055, 0.6882], ["O", 0.9224, 0.4242, 0.2623], ["Hf", 0.4996, 0.2359, 0.8063], ["O", 0.3901, 0.1165, 0.6651], ["O", 0.4882, 0.2704, 0.8818], ["N", 0.7634, 0.9611, 0.7613], ["Hf", 0.6448, 0.4477, 0.5279], ["O", 0.0865, 0.0421, 0.7147], ["O", 0.5642, 0.0585, 0.5774], ["O", 0.2651, 0.0109, 0.4547], ["O", 0.5678, 0.7015, 0.3538], ["Hf", 0.2274, 0.3736, 0.4028], ["Hf", 0.9569, 0.1003, 0.5537], ["O", 0.0028, 0.6834, 0.2455], ["O", 0.7223, 0.6406, 0.4523], ["Hf", 0.9397, 0.3981, 0.5017], ["Hf", 0.6256, 0.09, 0.3042], ["O", 0.1045, 0.3119, 0.2392], ["N", 0.1776, 0.8631, 0.6674], ["O", 0.6112, 0.8148, 0.4607], ["O", 0.2821, 0.1145, 0.7876], ["O", 0.5355, 0.2447, 0.4807], ["Hf", 0.1544, 0.8299, 0.5079], ["O", 0.6359, 0.9117, 0.2906], ["Hf", 0.3505, 0.2112, 0.5136], ["O", 0.3518, 0.841, 0.4937], ["Hf", 0.6586, 0.2553, 0.4154], ["O", 0.3475, 0.5501, 0.5947], ["Hf", 0.3748, 0.9375, 0.624], ["Hf", 0.1529, 0.5868, 0.4048], ["O", 0.498, 0.7442, 0.7893], ["Hf", 0.2151, 0.2413, 0.7451], ["Hf", 0.8928, 0.6291, 0.4193], ["Hf", 0.1948, 0.0884, 0.6319], ["O", 0.2652, 0.0175, 0.5633], ["Hf", 0.3649, 0.9809, 0.3848], ["N", 0.3206, 0.5635, 0.4517], ["O", 0.9953, 0.7494, 0.5714], ["O", 0.3158, 0.231, 0.2788], ["O", 0.1107, 0.4588, 0.549], ["O", 0.5391, 0.0291, 0.4282], ["Hf", 0.1022, 0.0321, 0.4168], ["O", 0.3343, 0.8775, 0.7666], ["O", 0.6392, 0.4527, 0.2656], ["Hf", 0.0389, 0.8439, 0.2954], ["N", 0.7717, 0.1953, 0.3621], ["N", 0.1723, 0.2129, 0.5644], ["O", 0.6975, 0.4017, 0.7864], ["Hf", 0.5252, 0.7239, 0.6292], ["N", 0.7918, 0.1626, 0.4892], ["O", 0.9854, 0.0735, 0.4735], ["Hf", 0.8898, 0.1605, 0.4156], ["O", 0.6887, 0.2015, 0.2373], ["O", 0.2301, 0.7499, 0.5812], ["N", 0.8553, 0.956, 0.3899], ["N", 0.9225, 0.2115, 0.6137], ["Hf", 0.7333, 0.2249, 0.6133], ["N", 0.963, 0.9631, 0.2716], ["Hf", 0.1059, 0.4575, 0.7381], ["O", 0.525, 0.5608, 0.6769], ["O", 0.8156, 0.8889, 0.5455], ["O", 0.4208, 0.9349, 0.3074], ["O", 0.7304, 0.845, 0.6553], ["O", 0.4479, 0.3592, 0.7549], ["O", 0.2453, 0.2259, 0.4467], ["Hf", 0.8394, 0.7708, 0.6105], ["O", 0.9807, 0.9942, 0.6223], ["Hf", 0.5199, 0.6014, 0.4325], ["O", 0.0024, 0.5919, 0.3583], ["O", 0.4806, 0.4475, 0.4906], ["N", 0.0409, 0.3668, 0.4314], ["Hf", 0.1171, 0.1692, 0.2804], ["N", 0.9963, 0.8311, 0.4541], ["Hf", 0.824, 0.5247, 0.2987], ["N", 0.6878, 0.3323, 0.6747], ["Hf", 0.5336, 0.9317, 0.7464], ["N", 0.5053, 0.1788, 0.3523], ["N", 0.4917, 0.314, 0.5802], ["O", 0.3118, 0.774, 0.3809], ["Hf", 0.4922, 0.3417, 0.3204], ["N", 0.5922, 0.123, 0.7836], ["O", 0.0114, 0.7624, 0.781], ["Hf", 0.3014, 0.6408, 0.5273], ["O", 0.9432, 0.4769, 0.7589], ["O", 0.8079, 0.3968, 0.5651], ["Hf", 0.5717, 0.961, 0.5003], ["O", 0.1798, 0.9691, 0.3512], ["Hf", 0.4987, 0.5642, 0.7548], ["N", 0.0686, 0.6258, 0.4742], ["O", 0.6952, 0.6476, 0.7772], ["O", 0.091, 0.1876, 0.3605], ["O", 0.5062, 0.79, 0.5556], ["O", 0.7127, 0.441, 0.3683], ["Hf", 0.7569, 0.2768, 0.7411], ["N", 0.2713, 0.2897, 0.6667], ["Hf", 0.1692, 0.3696, 0.6132], ["N", 0.0146, 0.2516, 0.7323], ["Hf", 0.7696, 0.8496, 0.3235], ["N", 0.8603, 0.7172, 0.3344], ["Hf", 0.1384, 0.4924, 0.2657], ["O", 0.7944, 0.442, 0.4637], ["Hf", 0.5023, 0.3384, 0.6593], ["Hf", 0.8847, 0.0638, 0.6856], ["Hf", 0.422, 0.7464, 0.317], ["N", 0.2262, 0.5098, 0.3381], ["Hf", 0.8395, 0.6005, 0.7537], ["N", 0.4583, 0.839, 0.67], ["H", 0.8521, 0.3328, 0.2465], ["H", 0.639, 0.196, 0.2041], ["H", 0.0037, 0.6717, 0.2058], ["H", 0.3487, 0.7274, 0.2104], ["H", 0.8128, 0.0265, 0.7934], ["H", 0.5662, 0.7768, 0.8186], ["H", 0.5026, 0.2534, 0.9191], ["H", 0.765, 0.8709, 0.7695]]}, "structure_after_r2scan": {"lattice_angstrom": [[11.0, 0.0, 0.0], [-5.5, 9.526, 0.0], [0.0, 0.0, 24.493]], "sites_fractional": [["Mo", 0.1257, 0.6641, 0.0639], ["S", 0.7915, 0.3294, 0.9997], ["S", 0.7924, 0.3326, 0.1266], ["Mo", 0.2916, 0.9973, 0.0645], ["S", 0.9595, 0.6653, 0.9998], ["S", 0.9567, 0.6631, 0.1263], ["Mo", 0.1253, 0.1644, 0.0647], ["S", 0.7927, 0.8317, 0.9997], ["S", 0.7912, 0.8303, 0.1276], ["Mo", 0.2924, 0.4974, 0.0644], ["S", 0.9591, 0.1642, 0.0005], ["S", 0.957, 0.1635, 0.128], ["Mo", 0.4588, 0.8303, 0.0638], ["S", 0.126, 0.4974, 0.0004], ["S", 0.1252, 0.4977, 0.1283], ["Mo", 0.4584, 0.3305, 0.0639], ["S", 0.126, 0.9986, 0.0005], ["S", 0.125, 0.9974, 0.1284], ["Mo", 0.6258, 0.6641, 0.063], ["S", 0.2915, 0.3304, 0.0005], ["S", 0.2931, 0.3311, 0.1283], ["Mo", 0.7916, 0.9972, 0.0639], ["S", 0.4579, 0.6635, 0.9999], ["S", 0.4609, 0.6641, 0.1272], ["Mo", 0.6249, 0.1635, 0.0641], ["S", 0.2919, 0.8312, 0.0003], ["S", 0.292, 0.8306, 0.1278], ["Mo", 0.7912, 0.4971, 0.0627], ["S", 0.4572, 0.1622, 0.001], ["S", 0.459, 0.1646, 0.1283], ["Mo", 0.9588, 0.8319, 0.0639], ["S", 0.6239, 0.4964, 0.9993], ["S", 0.6258, 0.4978, 0.1271], ["Mo", 0.9588, 0.3309, 0.064], ["S", 0.625, 0.9972, 0.0001], ["S", 0.6249, 0.9966, 0.1278], ["Hf", 0.1949, 0.9154, 0.7499], ["O", 0.6936, 0.6125, 0.5762], ["O", 0.2911, 0.4604, 0.7685], ["Hf", 0.8252, 0.8523, 0.4656], ["Hf", 0.0748, 0.6723, 0.6345], ["N", 0.3338, 0.6695, 0.2435], ["O", 0.4422, 0.432, 0.377], ["O", 0.8926, 0.6573, 0.6721], ["O", 0.1279, 0.5179, 0.6628], ["O", 0.7308, 0.1063, 0.6875], ["O", 0.9263, 0.4201, 0.2593], ["Hf", 0.5106, 0.2344, 0.8063], ["O", 0.4021, 0.1147, 0.6641], ["O", 0.5142, 0.2751, 0.8842], ["N", 0.7774, 0.9621, 0.7624], ["Hf", 0.655, 0.4466, 0.5275], ["O", 0.1025, 0.0408, 0.7146], ["O", 0.5764, 0.0571, 0.5766], ["O", 0.2744, 0.0099, 0.4544], ["O", 0.5816, 0.7015, 0.3529], ["Hf", 0.2383, 0.3718, 0.4032], ["Hf", 0.9705, 0.0992, 0.5535], ["O", 0.0483, 0.6828, 0.2489], ["O", 0.7336, 0.6407, 0.4513], ["Hf", 0.9514, 0.3984, 0.5016], ["Hf", 0.6319, 0.0881, 0.3033], ["O", 0.1133, 0.318, 0.2383], ["N", 0.1903, 0.8594, 0.6677], ["O", 0.6229, 0.8154, 0.4597], ["O", 0.2936, 0.1128, 0.7893], ["O", 0.5454, 0.2428, 0.481], ["Hf", 0.1653, 0.8302, 0.508], ["O", 0.6476, 0.9128, 0.2896], ["Hf", 0.3603, 0.209, 0.5133], ["O", 0.3625, 0.8405, 0.4941], ["Hf", 0.6684, 0.2532, 0.4161], ["O", 0.3586, 0.55, 0.5952], ["Hf", 0.386, 0.9351, 0.6228], ["Hf", 0.1649, 0.5857, 0.4045], ["O", 0.5151, 0.7442, 0.789], ["Hf", 0.227, 0.2398, 0.7451], ["Hf", 0.9051, 0.6278, 0.4212], ["Hf", 0.2068, 0.0865, 0.632], ["O", 0.2775, 0.0159, 0.5631], ["Hf", 0.3731, 0.9772, 0.385], ["N", 0.3317, 0.5629, 0.4514], ["O", 0.0081, 0.752, 0.5717], ["O", 0.3264, 0.2333, 0.2788], ["O", 0.1235, 0.4563, 0.5481], ["O", 0.5474, 0.0289, 0.4282], ["Hf", 0.1108, 0.0303, 0.4161], ["O", 0.3435, 0.8723, 0.7668], ["O", 0.652, 0.4375, 0.264], ["Hf", 0.0543, 0.8453, 0.2932], ["N", 0.7802, 0.1948, 0.3608], ["N", 0.1844, 0.2103, 0.5647], ["O", 0.7073, 0.3977, 0.787], ["Hf", 0.5381, 0.7232, 0.6285], ["N", 0.7994, 0.1638, 0.4865], ["O", 0.9938, 0.0717, 0.4729], ["Hf", 0.9003, 0.1606, 0.4134], ["O", 0.6837, 0.1932, 0.234], ["O", 0.2393, 0.7467, 0.5809], ["N", 0.8706, 0.954, 0.3888], ["N", 0.9331, 0.2102, 0.6129], ["Hf", 0.7448, 0.2241, 0.6129], ["N", 0.9809, 0.9675, 0.2695], ["Hf", 0.1176, 0.4562, 0.7389], ["O", 0.5347, 0.5587, 0.6765], ["O", 0.8271, 0.8887, 0.5456], ["O", 0.4288, 0.9312, 0.3072], ["O", 0.7419, 0.8439, 0.6563], ["O", 0.4594, 0.3569, 0.7544], ["O", 0.2538, 0.2239, 0.4465], ["Hf", 0.8511, 0.7698, 0.6111], ["O", 0.9922, 0.9937, 0.6226], ["Hf", 0.5315, 0.6012, 0.4317], ["O", 0.0085, 0.5853, 0.3592], ["O", 0.4918, 0.4464, 0.4897], ["N", 0.0522, 0.366, 0.4307], ["Hf", 0.1288, 0.1762, 0.2799], ["N", 0.0067, 0.8297, 0.4543], ["Hf", 0.8345, 0.5202, 0.3011], ["N", 0.7025, 0.3347, 0.6745], ["Hf", 0.5413, 0.9275, 0.7465], ["N", 0.5142, 0.1755, 0.3519], ["N", 0.5034, 0.3133, 0.58], ["O", 0.3259, 0.7729, 0.3819], ["Hf", 0.5041, 0.3406, 0.3208], ["N", 0.5988, 0.1209, 0.7815], ["O", 0.0217, 0.7591, 0.7803], ["Hf", 0.3139, 0.6403, 0.5274], ["O", 0.9537, 0.4734, 0.7592], ["O", 0.8214, 0.3972, 0.5654], ["Hf", 0.5825, 0.9612, 0.4999], ["O", 0.1875, 0.9642, 0.3511], ["Hf", 0.5102, 0.5618, 0.7543], ["N", 0.077, 0.6242, 0.4734], ["O", 0.7074, 0.6445, 0.7756], ["O", 0.1006, 0.1884, 0.36], ["O", 0.5183, 0.7893, 0.5552], ["O", 0.719, 0.4402, 0.3684], ["Hf", 0.7669, 0.2741, 0.741], ["N", 0.2832, 0.2878, 0.6665], ["Hf", 0.182, 0.37, 0.6136], ["N", 0.0293, 0.2511, 0.7313], ["Hf", 0.7822, 0.8505, 0.322], ["N", 0.872, 0.7166, 0.3295], ["Hf", 0.1465, 0.5001, 0.265], ["O", 0.8034, 0.4401, 0.4638], ["Hf", 0.5139, 0.337, 0.6589], ["Hf", 0.8953, 0.0627, 0.6853], ["Hf", 0.434, 0.7457, 0.3168], ["N", 0.2384, 0.5128, 0.3363], ["Hf", 0.8508, 0.5964, 0.7529], ["N", 0.4705, 0.8381, 0.6694], ["H", 0.857, 0.3253, 0.2471], ["H", 0.6481, 0.2525, 0.2212], ["H", 0.0267, 0.6678, 0.2101], ["H", 0.3593, 0.7421, 0.2136], ["H", 0.8265, 0.0248, 0.7952], ["H", 0.5998, 0.7838, 0.8109], ["H", 0.5946, 0.3171, 0.9078], ["H", 0.7813, 0.8723, 0.7692]]}, "definitions": "The barrier for holes is the channel's valence edge less the insulator's, and that for electrons is the insulator's conduction edge less the channel's. By our own rule, the glass's valence edge passes over one filled level for every 20 anions, which in oxides usually puts it 0.2 to 0.7 eV under the highest, and with nitrogen can put it further. Its conduction edge passes over up to as many empty levels that are spread over fewer than ten atoms.", "run_times": ["r²SCAN and HSE06 on the channel in our DFT code, 2 runs (3 to 12 atoms): 8 to 30 s each on 16 vCPUs (AMD EPYC, Intel Xeon).", "melt, quench and vibrations of the glass with PET-MAD, 6 runs (104 atoms): 945 to 2,884 s each on 4 vCPUs (AMD EPYC, Intel Xeon).", "r²SCAN relaxation of the glass in our DFT code, 6 runs (104 atoms): 218 to 362 s each on 16 vCPUs (AMD EPYC, Intel Xeon).", "levels of the glass in our DFT code, once with HSE06 and twice with dielectric-dependent PBE0, 6 runs (104 atoms): 527 to 971 s each on 16 vCPUs (AMD EPYC, Intel Xeon).", "melt and quench of the film with PET-MAD, 16 runs (124 atoms): 1,357 to 2,282 s each on 4 vCPUs (AMD EPYC).", "relaxation of the sheet on the film with PET-MAD and D3, 16 runs (160 atoms): 443 to 785 s each on 4 vCPUs (AMD EPYC).", "r²SCAN+rVV10 relaxation of the stack in our DFT code, 16 runs (160 atoms): 95 to 432 s each on 16 vCPUs (AMD EPYC, Intel Xeon)."]}